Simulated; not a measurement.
{"formula": "BaCuInF7", "space_group": "C2/c", "property": "vacancy", "of": {"defect": "Ba vacancy", "charge": 0}, "method": {"name": "r²SCAN supercell, relaxed in a fixed cell", "program": "dft", "known_error": "In 25 pure metals the vacancy's energy was 0.3 eV from the measured one on average and up to 1.1 eV off, and five vacancies other than O's in compounds with a gap were 0.2 to 1.1 eV too low; no alloy or metallic compound was checked, and of magnetic compounds only two oxides, whose O vacancies were 0.3 and 0.9 eV too high."}, "notes": ["It is in an antiferromagnetic supercell of 120 atoms that repeats every 12.3 Å.", "In the compound the chemical potential of Ba is at most its element's, and wherever it is lower, the vacancy costs less by as much.", "Only the neutral defect was calculated, though in a crystal with a gap a charged one may cost less.", "The remaining notes are on the crystal's structure and ground state.", "r²SCAN can choose the wrong magnetic order, or give one to a crystal that really has none."], "caution": "Some of these results are doubtful; see the notes after them.", "values": {"formation_energy_with_its_atom_put_in_its_element_eV": 12.35, "the_same_with_no_atom_moved_eV": 14.03, "element_as": "bcc Ba (space group Im-3m)", "change_of_net_moment_muB": null}, "structure": {"cell": {"a": 9.583, "b": 9.581, "c": 7.747, "beta": 126.76}, "sites": [["Ba", "4e", 0, 0.3882, 0.25], ["Cu", "4c", 0.25, 0.25, 0], ["In", "4a", 0, 0, 0], ["F", "4e", 0, 0.9019, 0.25], ["F", "8f", 0.116, 0.3848, 0.0101], ["F", "8f", 0.1428, 0.1532, 0.4962], ["F", "8f", 0.2255, 0.1233, 0.1797]], "relaxed_in": "r²SCAN", "starting_structure": "a calculated one from the Materials Project"}, "ground_state": {"method": "r²SCAN", "program": "dft", "energy_above_hull_meV_per_atom": 9, "magnetic_order": "antiferromagnetic", "kind_of_order_is_decided_in_this_method": false}, "notes_on_the_results": {"notes": ["Relaxing moves the nearest atoms: 8 F by 0.14 to 0.40 Å outwards. That counts only the distance from the site, and the whole move is up to 1.02 Å. The distances that shorten by 0.4 Å or more, to under 3.6 Å, are 3 F–In from 3.53 to 2.22 Å, 2 Cu–In from 3.92 to 3.42 Å, 1 F–F from 2.97 to 2.54 Å, 2 F–F from 3.09 to 2.65 Å, 1 F–F from 3.48 to 2.75 Å and 3 F–F from 3.53 to 3.07 Å. One further In atom moves by 0.7 Å.", "It has a net moment of 0.32 μB. This cell's electrons don't divide between the spins in whole numbers, as a lone defect's would, so its moment is unsure. The crystal's gap in r²SCAN is 2.21 eV, and the vacancy leaves 3.0 empty states in it, about 1.6 eV above the valence band, and 2.0 holes in the valence band or near it. Further empty levels lie down to about 0.3 eV under the conduction band. Electrons or holes crowd the band of so small a cell, and an estimate of that, 0.33 eV, has been taken off the energy. Even so, the vacancy's energy can lie 0.5 eV from a lone one's.", "Many real oxides, nitrides and halides trap a hole on one or two anions beside a cation's vacancy, and a functional without exact exchange tends to spread it. So such a vacancy's empty levels may lie much deeper in the gap, and nothing here shows that it is a shallow acceptor.", "A learned potential (PET-OMat) gave DFT its first guess. It also pushed the atoms around this vacancy to look for other minima, and the lowest that it reached in that way led DFT to a higher form. Four further starting structures for DFT had a new bond between two of the vacancy's anions. Those gave no clearly lower form. Also relaxed: the same site from a starting structure with bonded anions, 0.12 eV higher (its largest move is F's 0.99 Å and its shortest new contact is F–In at 2.19 Å); the same site from a pushed guess, 0.14 eV higher, but 0.06 eV lower without our estimates for crowded bands (its largest move is F's 1.04 Å and its shortest new contact is F–In at 2.18 Å).", "The remaining notes are on the crystal's structure and ground state.", "The magnetic order is undecided, since the lowest states are too close to rank with confidence.", "The gap depends on the order: in r²SCAN and on the same k-points, another state, with a net moment of 1.0 μB per formula unit, has a gap that is 0.13 eV narrower.", "Without a U, the gap in r²SCAN of a compound with moments on an open d shell can be several times too narrow."]}, "run_times": {"this_property": ["The learned potential PET-OMat, relaxations of a supercell with a vacancy (119 atoms, 1 defect position): 6.4 min on 16 vCPUs (AMD EPYC).", "r²SCAN relaxation in a fixed cell, 8 runs (4 k-points, spin-polarised): from 2.2 min (119 atoms, 7 steps) to 5.0 min (119 atoms, 12 steps) on 16 vCPUs (AMD EPYC), summing to 28 min.", "r²SCAN single point, 14 runs (spin-polarised): from 11 s (40 atoms, 12 k-points) to 3.6 min (119 atoms, 12 k-points) on 16 vCPUs (AMD EPYC), summing to 22 min.", "Together these used 15 vCPU-hours.", "Its runs, timed or not, include those on the perfect crystal, but not any shared ones behind its element's energy."]}}